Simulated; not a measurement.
{"formula": "NaCu3TiS4", "space_group": "P-43m", "property": "orbital make-up of the electronic states", "method": {"name": "r²SCAN, with Löwdin's projections of the states", "program": "our DFT code", "known_error": "In our tests on 61 crystals, our DFT code and VASP agreed within 0.05 eV on a centre and 1 point on a share nine times in ten, but another choice of orbitals often changes a share by 10 to 60% of itself, and typically moves a centre by 0.1 eV, or by 0.3 for an early metal's d and 0.7 for a metal's p."}, "notes": ["Our DFT code projects the states on free atoms' orbitals, made orthogonal by Löwdin's method, and our own script averages over energy, so counts and shares are approximate.", "A shell's centre is the mean energy of the middle 80% of its filled states, over all its element's atoms, and its marks are the means around their 10% and 90% points. Its count includes its share of the bonds, so a formally empty shell has one too.", "Energies are from the valence-band top, and states are counted down to −12 eV, or −17 for Ti 3d and S 3p. A shell may have gaps between its marks, so its centre is a mean and needn't be a level. Weight in a distant band can pull a mark far out, and the centre too.", "The shares of the highest filled and the lowest empty state are means over any states that are degenerate with them. Those within 0.3 eV can differ, since a flatter band nearby can outweigh that state.", "The rest of the states lies in shells that aren't named, such as most elements' outer s, or in no orbital, as between the atoms. Most metals' empty p shells aren't projected on, so their neighbours' counts and shares take in part of that weight.", "The remaining notes are on the crystal's structure and ground state.", "r²SCAN puts Cu's and Ag's filled d levels too high, so such a compound's gap is typically 0.6 to 1.1 eV too narrow, and can close."], "structure": {"cell": {"a": 5.614}, "sites": [["Na", "1a", 0, 0, 0], ["Cu", "3c", 0, 0.5, 0.5], ["Ti", "1b", 0.5, 0.5, 0.5], ["S", "4e", 0.2688, 0.2688, 0.2688]], "relaxed_in": "r²SCAN", "starting_structure": "a calculated one, made by putting other elements into a structure from the Materials Project or the Crystallography Open Database and relaxing it with the learned potential PET-OMat"}, "values": {"filled_shells": {"Cu 3d": {"electrons_per_atom": 9.7, "centre_eV": -1.89, "lower_mark_eV": -3.8, "upper_mark_eV": -0.8}, "Ti 3d": {"electrons_per_atom": 2.9, "centre_eV": -3.09, "lower_mark_eV": null, "upper_mark_eV": -1.0}, "S 3p": {"electrons_per_atom": 4.9, "centre_eV": -3.67, "lower_mark_eV": -5.2, "upper_mark_eV": -0.9}}, "shares_within_0.3_eV_of_the_valence_band_top_percent": {"Cu 3d": 50, "S 3p": 47, "Ti 3d": 1, "the rest": 3}, "shares_within_0.3_eV_of_the_conduction_band_bottom_percent": {"Ti 3d": 61, "S 3p": 16, "Cu 3d": 6, "the rest": 17}, "shares_of_the_highest_filled_state_percent": {"S 3p": 50, "Cu 3d": 48, "the rest": 2}, "shares_of_the_lowest_empty_state_percent": {"Ti 3d": 62, "S 3p": 14, "Cu 3d": 8, "the rest": 17}}, "ground_state": {"method": "r²SCAN", "program": "our DFT code", "energy_above_hull_meV_per_atom": 0, "magnetic_order": "none"}, "notes_on_the_results": {"notes": ["Part of Ti 3d lies far down, among the s bands, which pull its lower mark down to −7.7 eV, so that isn't given as a value."]}, "run_times": {"this_property": ["Our DFT code, r²SCAN single point with density of states (9 atoms, 5×5×5 k-mesh, 10×10×10 k-mesh for the density of states): 10 s on 16 vCPUs (Intel Xeon)."]}}